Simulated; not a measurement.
{"film": "amorphous In–Ga–Zn oxide (In:Ga:Zn = 1:3:6)", "defect": "an oxygen vacancy", "method": "Plane-wave PAW DFT in VASP 6.6.1, with the potentials In_d, Ga_d_GW, Zn, O and H, at 450 eV, in a periodic amorphous cell of about 72 metal atoms, made self-consistent at the one k-point (¼, ¼, ¼). Each run begins with a rough one in PBEsol, which in a charged cell gives a BRMIX warning, as it starts from neutral atoms. Every run is a single point at a structure that r²SCAN relaxed in our DFT code, in a cell that a learned potential had quenched. A defect's structure is a minimum from a search about one site. It needn't be the lowest there, nor its charge the stable one. The cell has one defect for about 100 O, and a uniform background cancels any charge. Its O are matched to the perfect film's by the least movement, which also names any vacant site, and a distance from the defect is from the nearest of that site and its H. The O K edge is the absorption of X-rays by one O's 1s electron, in the dipole approximation, as the mean of three polarisations. The cell is made self-consistent, without spin, with a whole 1s electron or half of one taken from that O and from the cell, in the meta-GGA r²SCAN or LAK. With that density held, the empty levels are found at four special k-points. A line's energy is its level, plus the cost in total energy of the whole hole in the same functional, plus one constant for each method, which puts crystalline ZnO's highest peak at 537.6 eV, the median of seven published spectra, which span 1.1 eV. Lines are Gaussians, 1 eV wide at half height, and there are no vibrations or excitations of a second electron. Everything is for 528 to 548 eV. The edge is where the cross-section first reaches 0.25 Mb, the mean energy is weighted by it, and a peak is a maximum that stands out by 3% of the highest. An initial-state shift is the depth of r²SCAN's 1s level with no hole, less the mean in the perfect cell. For that, the levels of the half of the atoms that lie furthest from the defect are aligned with the perfect cell's. The O is the hydroxyl's, or at a vacancy the one within 4 Å whose level the vacancy changes most, up or down. It's compared with the O at the same site of the perfect film. A film's spectrum would be the mean over all its O. In, Ga and Zn count as bonded to O within 2.65, 2.35 and 2.5 Å, and to H within 2.45, 2.2 and 2.25, and H to O within 1.3.", "film's_making": "The film is modelled by 8 cubic, periodic and stoichiometric cells of 154 atoms, with no surface and no hydrogen of their own. A learned potential cooled each from a melt, at 10 K/ps from 1,900 to 700 K, at no pressure. r²SCAN relaxed the cells to zero pressure, though a cube keeps a shear stress of about 1 GPa, and aged them: it put a vacancy (neutral, and +2) or a proton at each O, or a hydride beside each metal atom, relaxed, undid that and relaxed again, and kept any form that was over 0.04 eV lower with no O–O or metal–metal bond. A wider search can still find lower ones. A sputtered or ALD film isn't made so, and its structure may differ.", "known_errors": "At three sites in r²SCAN with a whole hole, a 3×3×3 mesh in place of the four k-points changed the cross-section by 1% on average, and moved the edge and peaks by at most 0.1 eV, though a faint peak can come or go. No larger cell was tried, and no second code has repeated a spectrum.", "lab_check": "Six measured peaks of crystalline β-Ga₂O₃, In₂O₃ and Mg(OH)₂ were compared with our nearest ones. On the scale that we had fixed beforehand, from the highest peaks of ZnO and MgO, r²SCAN's with a whole hole were 1.0 eV off on average, or 30% of the peaks' spacing, which misses our bar of 15%. That matched different peaks of MgO, so after seeing the spectra we set the scale here on ZnO alone. On it the miss is 0.5 eV (15%) with a whole hole in either functional, which is no fresh test. Half a hole does as well on the oxides, but gives no separate first peak in the hydroxide. The heights weren't checked, and we found no measured spectrum of a film like these or of a defect.", "series": "O K edges: oxygen vacancies in amorphous In–Ga–Zn oxide (In:Ga:Zn = 1:3:6)", "cell": {"name": "cell 4, site 107", "atoms_with_no_defect": "In7 Ga21 Zn42 O84", "side_Å": 12.47, "film's_density_g/cm³": 5.44}, "charge": "0", "metals_about_the_vacant_site_in_the_perfect_film": "GaZn3", "atoms_within_4_Å_of_the_defect_or_described_below,_by_their_numbers_in_this_cell,_xyz_in_Å": "the vacant site: 0.00 0.00 0.00; Zn 34: -0.58 1.00 1.01; Zn 42: -0.93 -0.47 -1.15; Zn 48: 0.97 1.31 -0.93; O 134: 0.44 -1.87 -1.56; O 84: 1.57 -1.21 1.60; Ga 24: 1.27 -2.26 0.07; O 138: -1.46 -0.63 2.22; O 150: -2.34 -1.77 -0.30; O 117: 2.54 0.19 -1.69; Zn 33: -0.12 -1.98 2.32; O 98: 0.45 1.52 2.65; Ga 10: -2.99 -0.47 1.04; O 130: -1.75 0.45 -2.65; O 76: -2.57 1.54 1.40; O 77: -0.06 -3.31 0.86; Zn 36: 1.68 -1.02 -2.95; O 71: 0.66 2.41 -2.57; Zn 39: 3.57 -0.52 -0.20; O 151: 2.35 2.70 -0.53; In 1: 2.40 0.40 2.90; O 145: 3.57 1.03 1.18; Zn 50: -0.98 0.64 3.75; Ga 9: -1.80 -3.54 0.22", "about_this_form": ["The film doesn't go back once this defect is undone, so its changes include a lasting rearrangement."], "O": "atom 130", "is": "the most changed O within 4 Å", "neighbours_(and_how_many_O_each_metal_has)": "Zn at 1.88 Å (4 O), Zn at 1.94 Å (3 O), In at 2.11 Å (5 O), Zn at 2.41 Å (5 O)", "from_the_defect_Å": 3.21, "in_the_perfect_film": "Zn at 1.90 Å (4 O), Zn at 1.92 Å (4 O), Zn at 2.14 Å (4 O), In at 2.15 Å (5 O)", "moved_from_there_Å": 0.49, "initial-state_shift_in_r²SCAN_eV": -0.34, "of_which_the_change_from_the_perfect_film_eV": -0.68, "absorption_in_the_perfect_film": {"cross-section_in_Mb_at_every_0.5_eV_from_528_eV": {"r²SCAN, whole hole": "0.00 0.00 0.00 0.00 0.00 0.00 0.02 0.06 0.17 0.36 0.68 1.02 1.07 0.96 0.90 0.93 0.99 1.07 1.04 0.86 0.67 0.57 0.51 0.45 0.41 0.36 0.34 0.34 0.34 0.34 0.37 0.37 0.36 0.35 0.37 0.41 0.42 0.40 0.37 0.36 0.37", "r²SCAN, half a hole": "0.00 0.00 0.00 0.00 0.00 0.01 0.04 0.10 0.19 0.33 0.57 0.82 0.98 1.01 0.97 1.00 1.14 1.25 1.30 1.19 0.95 0.80 0.70 0.63 0.53 0.48 0.46 0.44 0.42 0.44 0.44 0.41 0.39 0.41 0.46 0.48 0.46 0.43 0.40 0.39 0.42", "LAK, whole hole": "0.00 0.00 0.00 0.00 0.00 0.01 0.03 0.09 0.21 0.41 0.73 0.97 0.98 0.93 0.91 0.92 0.96 1.05 0.96 0.76 0.62 0.55 0.50 0.44 0.40 0.36 0.34 0.33 0.32 0.33 0.36 0.36 0.34 0.33 0.35 0.39 0.40 0.38 0.36 0.36 0.37"}, "peaks_in_eV_(and_Mb)": {"r²SCAN, whole hole": "533.8 (1.09), 536.7 (1.08), 545.8 (0.42)", "r²SCAN, half a hole": "534.4 (1.01), 537.0 (1.30), 545.4 (0.48)", "LAK, whole hole": "533.7 (1.00), 536.5 (1.05), 543.2 (0.36), 545.8 (0.41)"}, "edge_eV": {"r²SCAN, whole hole": 532.25, "r²SCAN, half a hole": 532.24, "LAK, whole hole": 532.12}, "mean_energy_eV": {"r²SCAN, whole hole": 538.46, "r²SCAN, half a hole": 538.69, "LAK, whole hole": 538.39}}, "absorption_with_the_defect": {"cross-section_in_Mb_at_every_0.5_eV_from_528_eV": {"r²SCAN, whole hole": "0.00 0.00 0.00 0.00 0.01 0.04 0.11 0.23 0.42 0.63 0.72 0.77 0.76 0.71 0.73 0.81 0.86 0.89 0.87 0.79 0.69 0.60 0.56 0.59 0.56 0.49 0.47 0.46 0.42 0.35 0.33 0.34 0.34 0.35 0.37 0.35 0.32 0.33 0.35 0.36 0.37", "r²SCAN, half a hole": "0.00 0.00 0.00 0.01 0.04 0.09 0.16 0.29 0.47 0.59 0.67 0.77 0.78 0.75 0.76 0.79 0.92 1.10 1.14 0.97 0.80 0.76 0.80 0.77 0.68 0.63 0.63 0.60 0.49 0.42 0.41 0.41 0.41 0.44 0.41 0.38 0.38 0.38 0.40 0.41 0.39", "LAK, whole hole": "0.00 0.00 0.00 0.00 0.01 0.06 0.14 0.26 0.45 0.62 0.71 0.77 0.73 0.69 0.72 0.80 0.84 0.85 0.80 0.73 0.66 0.58 0.54 0.57 0.53 0.47 0.46 0.44 0.41 0.34 0.32 0.33 0.34 0.35 0.36 0.34 0.32 0.33 0.33 0.34 0.35"}, "peaks_in_eV_(and_Mb)": {"r²SCAN, whole hole": "533.7 (0.77), 536.5 (0.89), 539.6 (0.59), 544.9 (0.37)", "r²SCAN, half a hole": "533.7 (0.79), 536.8 (1.16), 539.1 (0.80)", "LAK, whole hole": "533.5 (0.77), 536.3 (0.85), 539.6 (0.57), 544.9 (0.36)"}, "edge_eV": {"r²SCAN, whole hole": 531.58, "r²SCAN, half a hole": 531.36, "LAK, whole hole": 531.47}, "mean_energy_eV": {"r²SCAN, whole hole": 538.42, "r²SCAN, half a hole": 538.58, "LAK, whole hole": 538.36}}, "change_from_the_perfect_film_eV": {"edge": {"r²SCAN, whole hole": -0.67, "r²SCAN, half a hole": -0.87, "LAK, whole hole": -0.65}, "mean energy": {"r²SCAN, whole hole": -0.04, "r²SCAN, half a hole": -0.11, "LAK, whole hole": -0.03}}, "run_times": ["r²SCAN ground state, with core levels and field gradients, in VASP, 2 runs (153 to 154 atoms): 467 to 477 s each on 16 vCPUs (Intel Xeon).", "r²SCAN single point with a core hole, and its absorption at that density, in VASP, 2 runs (153 to 154 atoms): 1,056 to 1,623 s each on 16 vCPUs (AMD EPYC, Intel Xeon).", "r²SCAN single point with half a core hole, and its absorption at that density, in VASP, 2 runs (153 to 154 atoms): 1,453 to 1,903 s each on 16 vCPUs (AMD EPYC).", "LAK single point with a core hole, and its absorption at that density, in VASP, 2 runs (153 to 154 atoms): 1,740 to 3,485 s each on 16 vCPUs (AMD EPYC).", "LAK ground state, with core levels and field gradients, in VASP, 2 runs (153 to 154 atoms): 520 to 521 s each on 16 vCPUs (Intel Xeon)."]}